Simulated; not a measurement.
{"formula": "BaAg2SbTe4", "space_group": "I222", "property": "Mössbauer parameters", "of": {"nucleus": "121Sb"}, "method": {"name": "r²SCAN+rVV10", "program": "dft", "known_error": "In our tests its isomer shifts missed 16 measured ones by 0.5 mm/s on average, and its quadrupole couplings missed 83 measured ones of various elements, three of them Sb's, by 10% in the median."}, "notes": ["The parameters are for atoms at rest. Velocities are for the γ ray of 37.13 keV. The coupling is eQVzz, for the ground level's tabulated quadrupole moment Q of −543 mb (Stone, IAEA, INDC(NDS)-0833, 2021).", "The isomer shift is against InSb, from the density at the nucleus by a straight line that is fitted to the measured shifts of 16 sites. In our tests that line put InSb itself at +0.47 mm/s, and not at zero. How well it ranks similar crystals hasn't been tested.", "Spin–orbit coupling is left out, which can move the gradients at and beside Sb and Te. In our tests it moved some heavy elements' by next to nothing, and Bi's in Bi₂Se₃ by over half."], "structure": {"cell": {"a": 7.587, "b": 8.058, "c": 8.777}, "sites": [["Ag", "4i", 0, 0, 0.3331], ["Ba", "2b", 0.5, 0, 0], ["Sb", "2d", 0, 0.5, 0], ["Te", "8k", 0.217, 0.2927, 0.1883]], "relaxed_in": "r²SCAN+rVV10", "starting_structure": "a calculated one from the Alexandria database"}, "values": {"sites": {"Sb": {"isomer_shift_mm_per_s": -4.76, "quadrupole_coupling_mm_per_s": -0.59, "Vzz_1e21_V_per_m2": 1.34, "asymmetry": 0.23, "Vzz_axis": "along c"}}}, "ground_state": {"method": "r²SCAN+rVV10", "program": "dft", "energy_above_hull_meV_per_atom": 119, "magnetic_order": "none"}, "notes_on_the_results": {"notes": ["By Löwdin's projections, Sb's valence shell holds 1.83 s and 2.76 p electrons, of which the p orbital along the axis of Vzz holds 0.91 electrons, and the two across it 0.93 each on average. These counts move charge from anions to cations, so they compare only between sites with like neighbours, and to about 0.03 electron. In our tests an imbalance of under 0.2 electron followed the gradient poorly. In a few test crystals an s electron was worth about −19 mm/s of shift, and a p electron +1."]}, "run_times": {"this_property": ["r²SCAN+rVV10 single point with electric field gradients, 2 runs (8 atoms): 34 s (9×9×9 k-mesh) and 79 s (1,536 k-points) on 16 vCPUs (Intel Xeon).", "r²SCAN+rVV10 single point (8 atoms, 7×7×7 k-mesh): 20 s on 16 vCPUs (AMD EPYC).", "Together these used 35 vCPU-minutes."]}}